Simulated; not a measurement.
{"formula": "PbAl2O4", "space_group": "Ama2", "property": "infrared spectrum", "method": {"name": "r²SCAN, from the harmonic vibrations at Γ and the Born charges", "program": "dft", "known_error": "In our tests of r²SCAN on 200 measured infrared and Raman lines of 41 crystals, half of the frequencies were within 1.6% and nine in ten within 7%, soft ones worst, but no intensity was compared with a measurement."}, "notes": ["By symmetry, the optical modes are 9A2, seen in Raman spectra alone; and 10A1 + 9B1 + 11B2, seen in both Raman and infrared spectra.", "Only a few kinds of bond are examined in naming a mode's motion, so it may also stretch others.", "The lines are at their harmonic, transverse frequencies. Stability away from Γ wasn't calculated. Intensities are areas, averaged over directions and for a mole of the formula as it's written. A relative one has the largest as 100, and is null where symmetry forbids the line. Brackets give the direction of the field that is absorbed. Only the main shares of the kinetic energy are given.", "r²SCAN can greatly overstate the polar distortion of a salt of Pb or Bi, and the frequencies and the static permittivity may then be well off.", "The values leave out spin–orbit coupling.", "The remaining notes are on the crystal's structure and ground state.", "The gap in r²SCAN is typically 20 to 30% too narrow, by our tests.", "With spin–orbit coupling a gap in r²SCAN is usually too narrow, so it needn't be nearer the real one than the gap without."], "caution": "Some of these results are doubtful; see the notes after them.", "structure": {"cell": {"a": 8.467, "b": 9.252, "c": 5.084}, "sites": [["Pb", "4b", 0.25, 0.0299, 0], ["Al", "8c", 0.0542, 0.1718, 0.4687], ["O", "4a", 0, 0, 0.3588], ["O", "4b", 0.25, 0.1856, 0.3501], ["O", "8c", 0.0555, 0.1911, 0.8126]], "relaxed_in": "r²SCAN", "starting_structure": "a measured one from the Crystallography Open Database"}, "values": {"infrared_active_lines": 30, "strongest_line_cm-1": 805, "its_intensity_km_per_mol": 597, "total_intensity_km_per_mol": 5010, "highest_polar_longitudinal_frequency_cm-1": 950, "lines": [{"frequency_cm-1": 51, "symmetry": "B2 (∥ b)", "relative_intensity": 3, "raman_active": true, "kinetic_energy": "Pb 77%, O 21%"}, {"frequency_cm-1": 54, "symmetry": "B1 (∥ a)", "relative_intensity": 12, "raman_active": true, "kinetic_energy": "O 48%, Al 31%, Pb 22%"}, {"frequency_cm-1": 79, "symmetry": "A1 (∥ c)", "relative_intensity": 2, "raman_active": true, "kinetic_energy": "Pb 93%"}, {"frequency_cm-1": 96, "symmetry": "B1 (∥ a)", "relative_intensity": 23, "raman_active": true, "kinetic_energy": "O 66%, Al 21%"}, {"frequency_cm-1": 99, "symmetry": "A2", "relative_intensity": null, "raman_active": true, "kinetic_energy": "Pb 98%"}, {"frequency_cm-1": 121, "symmetry": "B2 (∥ b)", "relative_intensity": 6, "raman_active": true, "kinetic_energy": "O 66%, Pb 26%"}, {"frequency_cm-1": 144, "symmetry": "B2 (∥ b)", "relative_intensity": 6, "raman_active": true, "kinetic_energy": "O 56%, Pb 25%, Al 19%"}, {"frequency_cm-1": 144, "symmetry": "A2", "relative_intensity": null, "raman_active": true, "kinetic_energy": "O 64%, Al 36%"}, {"frequency_cm-1": 151, "symmetry": "A1 (∥ c)", "relative_intensity": 17, "raman_active": true, "kinetic_energy": "Pb 40%, O 36%, Al 24%"}, {"frequency_cm-1": 208, "symmetry": "A1 (∥ c)", "relative_intensity": 0, "raman_active": true, "kinetic_energy": "O 92%"}, {"frequency_cm-1": 224, "symmetry": "A2", "relative_intensity": null, "raman_active": true, "kinetic_energy": "O 88%"}, {"frequency_cm-1": 276, "symmetry": "B2 (∥ b)", "relative_intensity": 0, "raman_active": true, "kinetic_energy": "O 61%, Al 32%"}, {"frequency_cm-1": 288, "symmetry": "A1 (∥ c)", "relative_intensity": 10, "raman_active": true, "kinetic_energy": "O 93%"}, {"frequency_cm-1": 294, "symmetry": "A2", "relative_intensity": null, "raman_active": true, "kinetic_energy": "Al 62%, O 37%"}, {"frequency_cm-1": 295, "symmetry": "B1 (∥ a)", "relative_intensity": 0, "raman_active": true, "kinetic_energy": "O 65%, Al 34%"}, {"frequency_cm-1": 353, "symmetry": "B2 (∥ b)", "relative_intensity": 0, "raman_active": true, "kinetic_energy": "O 81%, Al 18%"}, {"frequency_cm-1": 365, "symmetry": "B1 (∥ a)", "relative_intensity": 49, "raman_active": true, "kinetic_energy": "O 70%, Al 30%"}, {"frequency_cm-1": 367, "symmetry": "A2", "relative_intensity": null, "raman_active": true, "kinetic_energy": "O 64%, Al 36%"}, {"frequency_cm-1": 371, "symmetry": "A1 (∥ c)", "relative_intensity": 0, "raman_active": true, "kinetic_energy": "O 94%"}, {"frequency_cm-1": 392, "symmetry": "B2 (∥ b)", "relative_intensity": 4, "raman_active": true, "kinetic_energy": "O 86%"}, {"frequency_cm-1": 413, "symmetry": "A1 (∥ c)", "relative_intensity": 49, "raman_active": true, "kinetic_energy": "O 55%, Al 44%"}, {"frequency_cm-1": 436, "symmetry": "B2 (∥ b)", "relative_intensity": 82, "raman_active": true, "kinetic_energy": "O 70%, Al 29%"}, {"frequency_cm-1": 436, "symmetry": "B1 (∥ a)", "relative_intensity": 16, "raman_active": true, "kinetic_energy": "Al 54%, O 46%"}, {"frequency_cm-1": 465, "symmetry": "A2", "relative_intensity": null, "raman_active": true, "kinetic_energy": "O 68%, Al 32%"}, {"frequency_cm-1": 471, "symmetry": "A1 (∥ c)", "relative_intensity": 1, "raman_active": true, "kinetic_energy": "O 89%"}, {"frequency_cm-1": 550, "symmetry": "A1 (∥ c)", "relative_intensity": 10, "raman_active": true, "kinetic_energy": "Al 81%, O 19%", "motion": "stretches Al–O"}, {"frequency_cm-1": 572, "symmetry": "B2 (∥ b)", "relative_intensity": 2, "raman_active": true, "kinetic_energy": "Al 63%, O 36%"}, {"frequency_cm-1": 620, "symmetry": "A2", "relative_intensity": null, "raman_active": true, "kinetic_energy": "Al 73%, O 27%", "motion": "stretches Al–O"}, {"frequency_cm-1": 624, "symmetry": "A1 (∥ c)", "relative_intensity": 96, "raman_active": true, "kinetic_energy": "Al 74%, O 26%", "motion": "stretches Al–O"}, {"frequency_cm-1": 640, "symmetry": "B1 (∥ a)", "relative_intensity": 59, "raman_active": true, "kinetic_energy": "Al 62%, O 38%", "motion": "stretches Al–O"}, {"frequency_cm-1": 677, "symmetry": "B2 (∥ b)", "relative_intensity": 43, "raman_active": true, "kinetic_energy": "Al 52%, O 48%", "motion": "stretches Al–O"}, {"frequency_cm-1": 780, "symmetry": "B1 (∥ a)", "relative_intensity": 37, "raman_active": true, "kinetic_energy": "O 87%", "motion": "stretches Al–O"}, {"frequency_cm-1": 801, "symmetry": "A2", "relative_intensity": null, "raman_active": true, "kinetic_energy": "O 71%, Al 29%", "motion": "stretches Al–O"}, {"frequency_cm-1": 805, "symmetry": "A1 (∥ c)", "relative_intensity": 100, "raman_active": true, "kinetic_energy": "O 71%, Al 29%", "motion": "stretches Al–O"}, {"frequency_cm-1": 811, "symmetry": "B1 (∥ a)", "relative_intensity": 79, "raman_active": true, "kinetic_energy": "O 79%, Al 21%", "motion": "stretches Al–O"}, {"frequency_cm-1": 812, "symmetry": "B2 (∥ b)", "relative_intensity": 65, "raman_active": true, "kinetic_energy": "O 74%, Al 26%", "motion": "stretches Al–O"}, {"frequency_cm-1": 863, "symmetry": "A2", "relative_intensity": null, "raman_active": true, "kinetic_energy": "O 80%, Al 20%", "motion": "stretches Al–O"}, {"frequency_cm-1": 888, "symmetry": "B1 (∥ a)", "relative_intensity": 0, "raman_active": true, "kinetic_energy": "O 82%, Al 18%", "motion": "stretches Al–O"}, {"frequency_cm-1": 892, "symmetry": "B2 (∥ b)", "relative_intensity": 65, "raman_active": true, "kinetic_energy": "O 81%, Al 19%", "motion": "stretches Al–O"}]}, "ground_state": {"method": "r²SCAN", "program": "dft", "energy_above_hull_meV_per_atom": 6, "magnetic_order": "none"}, "notes_on_the_results": {"notes": ["The second strongest line, at 624 cm⁻¹, is 96% as strong as the strongest, so a small error could make them change places.", "The Born charges, as means over directions and each element's atoms, are 2.99 for Pb, 2.65 for Al and −2.07 for O. A line's dipole needn't follow from the mean Born charges, since their principal values run from −2.71 to −1.33 for O."]}, "run_times": {"this_property": ["r²SCAN DFPT Γ-point phonons, permittivity and Born charges with their ground state (14 atoms, 48 k-points, further k-points of its own for the field's response): 91 s on 4 vCPUs (Intel Xeon 6975P-C)."]}}